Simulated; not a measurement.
{"formula": "La2Ni2SbP", "space_group": "P-6m2", "property": "relaxed structure and formation energy", "method": {"name": "r²SCAN", "program": "dft", "known_error": "On compounds other than oxides and halides in our tests, it missed measured formation enthalpies by 0.06 eV per atom and volumes by 1.6% on average. Its competing phases and elements may have used any of our builds. Put on one zero, their energies agreed within 0.13 meV per atom in nine of ten, but about one magnetic run in fifty ended in another state."}, "notes": ["A learned potential took the relaxation's first steps, and DFT finished it. No distortion of lower symmetry was looked for, except any that an order of spins or orbitals brings, so the crystal may be unstable against one.", "The values with spin–orbit coupling rest on a further run, with no atom moved. All the others leave it out.", "The hull is built from a list of measured and predicted phases of these elements, in the same method. Most of those were relaxed by a learned potential and then loosely by DFT, which in a few left the potential's cell as it was.", "In our tests the cohesive energies of 22 transition metals missed by 0.4 eV per atom on average, and a compound carries its elements' errors in proportion.", "The states at the Fermi level are averaged over about 0.1 eV.", "A label such as Ni1 counts that element's sites, in the structure's order.", "Our list of phases has no other structure of this formula, so none was compared."], "structure": {"cell": {"a": 4.204, "c": 8.474}, "sites": [["La", "2g", 0, 0, 0.2314], ["Ni", "1c", "1/3", "2/3", 0], ["Ni", "1f", "2/3", "1/3", 0.5], ["Sb", "1d", "1/3", "2/3", 0.5], ["P", "1e", "2/3", "1/3", 0]], "relaxed_in": "r²SCAN", "before_relaxation": {"source": "a calculated one from the Open Quantum Materials Database", "space_group": "P-6m2", "cell": {"a": 4.211, "c": 8.353}, "sites": [["La", "2g", 0, 0, 0.2318], ["Ni", "1c", "1/3", "2/3", 0], ["Ni", "1f", "2/3", "1/3", 0.5], ["Sb", "1d", "1/3", "2/3", 0.5], ["P", "1e", "2/3", "1/3", 0]]}}, "values": {"formation_energy_eV_per_atom": -1.072, "energy_above_hull_meV_per_atom": 77, "cohesive_energy_eV_per_atom": 4.92, "band_gap_eV": 0.0, "states_at_fermi_level_per_eV_per_atom": 0.45, "unenhanced_sommerfeld_coefficient_mJ_per_K2_per_mol_of_atoms": 1.07, "density_g_per_cm3": 7.01, "volume_Å3_per_atom": 21.62, "magnetic_order": "none", "formation_energy_with_spin_orbit_eV_per_atom": -1.073, "band_gap_with_spin_orbit_eV": 0.0, "states_at_fermi_level_with_spin_orbit_per_eV_per_atom": 0.46, "dimensions_of_bonding": 3, "is_polar": false, "nearest_neighbours_Å": {"Ni–P": 2.43, "Ni–Sb": 2.43, "La–Ni": 3.12}, "neighbours": {"La": "6 Ni (3 at 3.12 and 3 at 3.33 Å), 3 P at 3.12 Å, 3 Sb at 3.33 Å and 1 La at 3.92 Å", "Ni1": "3 P at 2.43 Å and 6 La at 3.12 Å [NiP₃ trigonal plane]", "Ni2": "3 Sb at 2.43 Å and 6 La at 3.33 Å", "Sb": "3 Ni at 2.43 Å and 6 La at 3.33 Å", "P": "3 Ni at 2.43 Å and 6 La at 3.12 Å"}, "lowest_mixture_of_other_formulas": [{"formula": "LaNiP", "space_group": "P6_3/mmc", "share_of_atoms": 0.5, "formation_energy_eV_per_atom": -1.277}, {"formula": "LaSb", "space_group": "Fm-3m", "share_of_atoms": 0.333, "formation_energy_eV_per_atom": -1.534, "structure_is_from": "the Materials Project"}, {"formula": "Ni", "share_of_atoms": 0.167}], "energy_above_that_mixture_meV_per_atom": 77}, "notes_on_the_results": {"notes": ["Through its 3 P, La shares a face with 1 La, edges with 3 Ni, and corners with 12 La (La–P–La 85 to 134°) and 3 Ni. Through its 3 P, Ni1 shares edges with 6 La, and corners with 6 La and 6 Ni (Ni–P–Ni 120°). That count leaves out Sb.", "The formation energy is relative to double hcp La, ferromagnetic fcc Ni, rhombohedral Sb and black P (measured enthalpies usually start from red P or else from white P, which lies higher).", "No lower state came from starting with parallel or opposed spins."]}, "run_times": {"relaxation_and_ground_state": ["The learned potential PET-OMat, first guess at the structure, which DFT may not use (6 atoms): 10 s on 4 vCPUs (AMD EPYC).", "r²SCAN single point, 10 runs: from 6 s (6 atoms, 405 k-points, light settings) to 29 s (12 atoms, 243 k-points, spin-polarised, light settings) on 4 vCPUs (AMD EPYC), summing to 2.2 min.", "r²SCAN single point, 2 runs (12 atoms, spin-polarised, light settings): 18 s (250 k-points) and 20 s (300 k-points) on 16 vCPUs (AMD EPYC).", "r²SCAN relaxation (6 atoms, 405 k-points, 5 steps): 12 s on 4 vCPUs (AMD EPYC).", "r²SCAN relaxation (6 atoms, 864 k-points, 5 steps): 8 s on 16 vCPUs (AMD EPYC).", "r²SCAN single point with band energies (6 atoms, 500 k-points, bands at 158 k-points): 14 s on 4 vCPUs (AMD EPYC).", "r²SCAN single point with density of states (6 atoms, 196 k-points, 1,568-point k-mesh for the density of states): 12 s on 4 vCPUs (AMD EPYC).", "r²SCAN+SOC single point with density of states (6 atoms, 196 k-points, 1,568-point k-mesh for the density of states): 20 s on 16 vCPUs (AMD EPYC).", "Together these used 29 vCPU-minutes."]}}